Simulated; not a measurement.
{"formula": "ScNbAs", "space_group": "Pnma", "property": "Bader charges", "method": {"name": "r²SCAN, with Bader's analysis of the density", "program": "our DFT code", "known_error": "In our tests on over 100 crystals, our DFT code's and VASP's mean charges of an element differed by 0.01 e in the median, and by about 0.3 e at most, in perchlorates, where our DFT code's match a calculation with all the electrons."}, "notes": ["A Bader charge is not an oxidation state: in a salt it's usually smaller, and in an alloy it also counts how the atoms share the space.", "Our own script averages the atoms' charges, and gives any maximum of the density on a bond between two like atoms of a non-metal or metalloid to those atoms.", "Electrons between the atoms, as in an electride, count as an atom's unless the density has a maximum there."], "structure": {"cell": {"a": 7.059, "b": 3.654, "c": 8.52}, "sites": [["Sc", "4c", 0.0462, 0.25, 0.1625], ["Nb", "4c", 0.1287, 0.25, 0.5551], ["As", "4c", 0.2512, 0.25, 0.8556]], "relaxed_in": "r²SCAN", "starting_structure": "a calculated one from the Alexandria database"}, "values": {"mean_charges_e": {"Sc": 1.46, "Nb": 0.25, "As": -1.71}, "mean_basin_volumes_Å3": {"Sc": 11.7, "Nb": 19.2, "As": 24.0}}, "ground_state": {"method": "r²SCAN", "program": "our DFT code", "energy_above_hull_meV_per_atom": 60, "magnetic_order": "none"}, "run_times": {"this_property": ["Our DFT code, r²SCAN single point with Bader charges (12 atoms, 400 k-points): 54 s on 4 vCPUs (AMD EPYC)."]}}